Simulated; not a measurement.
{"formula": "K2TlGa3I6", "space_group": "C2/m", "property": "Bader charges", "method": {"name": "r²SCAN+rVV10, with Bader's analysis of the density", "program": "our DFT code", "known_error": "In our tests on over 100 crystals, our DFT code's and VASP's mean charges of an element differed by 0.01 e in the median, and by about 0.3 e at most, in perchlorates, where our DFT code's match a calculation with all the electrons."}, "notes": ["Sites are numbered by element in the order of the structure's list, and are given only where an element's atoms differ by 0.05 e or more.", "A Bader charge is not an oxidation state: in a salt it's usually smaller, and in an alloy it also counts how the atoms share the space.", "Our own script averages the atoms' charges, and gives any maximum of the density on a bond between two like atoms of a non-metal or metalloid to those atoms.", "The values leave out spin–orbit coupling.", "The remaining notes are on the crystal's structure and ground state.", "Without spin–orbit coupling, the gap in r²SCAN+rVV10 of a halide of Tl or Pb is typically about 10% too narrow.", "With spin–orbit coupling a gap in r²SCAN+rVV10 is usually too narrow, so it needn't be nearer the real one than the gap without."], "values": {"mean_charges_e": {"K": 0.82, "Tl": 0.57, "Ga": 0.57, "I": -0.65}, "charges_of_unlike_sites_e": {"I1": -0.69, "I2": -0.65, "I3": -0.61}, "mean_basin_volumes_Å3": {"K": 22.3, "Tl": 33.8, "Ga": 25.3, "I": 51.6}}, "structure": {"cell": {"a": 20.898, "b": 4.762, "c": 9.596, "beta": 103.79}, "sites": [["K", "4i", 0.334, 0, 0.6669], ["Tl", "2a", 0, 0, 0], ["Ga", "2c", 0, 0, 0.5], ["Ga", "4i", 0.3325, 0, 0.1661], ["I", "4i", 0.1631, 0, 0.5938], ["I", "4i", 0.1713, 0, 0.075], ["I", "4i", 0.4963, 0, 0.2612]], "relaxed_in": "r²SCAN+rVV10", "starting_structure": "a calculated one from the Alexandria database"}, "ground_state": {"method": "r²SCAN+rVV10", "program": "our DFT code", "energy_above_hull_meV_per_atom": 110, "magnetic_order": "none"}, "run_times": {"this_property": ["Our DFT code, r²SCAN+rVV10 single point with Bader charges (12 atoms, 96 k-points): 24 s on 16 vCPUs (Intel Xeon)."]}}